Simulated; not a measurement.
{"series": "Ions by the loss of H from GaHEtₙ, in the gas", "what_changes": "the number of Et ligands, n", "about": "These values are gathered from the members' own records, and the series may have further members that aren't given here. A pair of members is compared in the methods that have both. The methods disagree on it if two put it in opposite orders, each by more than any stated margin, and it's otherwise too close to tell if one is within that margin. Signs are counted likewise. A percentage is null where the mean size is within the margin. Agreement between methods doesn't show that they're right.", "quantities": [{"quantity": "the threshold at 0 K of dissociative attachment, with the electron on what is lost, in eV", "methods_and_checks": ["A threshold is the least energy that an electron has to bring for the parts at rest, with no barrier or resonance calculated, and a negative one means that the step gives out energy. Single points in PySCF, in a triple-zeta basis with diffuse functions (quadruple zeta for CCSD(T)), on ωB97X-D3(BJ) structures, with a shared spin–orbit shift and, unless the value is vertical, zero-point energy. A member may never have been made. Each ion has the lowest form that any start reached. Other isomers weren't searched for, and may lie lower. Thresholds of attachment aren't checked against measurements."], "members": [{"member": "e⁻ + GaH → Ga + H⁻", "ωB97M-V": 2.03, "PBE0-D3(BJ)": 2.1, "r²SCAN-D4": 2.06, "B2GP-PLYP-D3(BJ)": 2.21, "CCSD(T)": 2.08}, {"member": "e⁻ + GaHEt → GaEt + H⁻", "ωB97M-V": 0.86, "PBE0-D3(BJ)": 1.08, "r²SCAN-D4": 1.14, "B2GP-PLYP-D3(BJ)": 1.09, "CCSD(T)": 0.89}, {"member": "e⁻ + GaHEt2 → GaEt2 + H⁻", "ωB97M-V": 2.64, "PBE0-D3(BJ)": 2.67, "r²SCAN-D4": 2.61, "B2GP-PLYP-D3(BJ)": 2.81, "CCSD(T)": 2.71}], "agreement": {"margin": 0.05, "all methods": {"on_each_member's_sign": {"agree": 3, "disagree": 0}, "on_each_pair's_order": {"agree": 3, "disagree": 0}}, "PBE0-D3(BJ) against ωB97M-V": {"on_each_member's_sign": {"agree": 3, "disagree": 0}, "on_each_pair's_order": {"agree": 3, "disagree": 0}, "mean_difference": 0.107, "mean_absolute_difference_as_percent_of_the_mean_size": 5.8, "mean_absolute_difference_in_changes_between_members_as_percent_of_their_mean_size": 10.7}, "r²SCAN-D4 against ωB97M-V": {"on_each_member's_sign": {"agree": 3, "disagree": 0}, "on_each_pair's_order": {"agree": 3, "disagree": 0}, "mean_difference": 0.0933, "mean_absolute_difference_as_percent_of_the_mean_size": 6.1, "mean_absolute_difference_in_changes_between_members_as_percent_of_their_mean_size": 17.4}, "B2GP-PLYP-D3(BJ) against ωB97M-V": {"on_each_member's_sign": {"agree": 3, "disagree": 0}, "on_each_pair's_order": {"agree": 3, "disagree": 0}, "mean_difference": 0.193, "mean_absolute_difference_as_percent_of_the_mean_size": 10.5, "mean_absolute_difference_in_changes_between_members_as_percent_of_their_mean_size": 3.4}, "CCSD(T) against ωB97M-V": {"on_each_member's_sign": {"agree": 3, "disagree": 0}, "on_each_pair's_order": {"agree": 3, "disagree": 0}, "mean_difference": 0.05, "mean_absolute_difference_as_percent_of_the_mean_size": 2.7, "mean_absolute_difference_in_changes_between_members_as_percent_of_their_mean_size": 2.2}}}, {"quantity": "the threshold at 0 K of dissociative ionisation, in eV", "methods_and_checks": ["A threshold is the least energy that an electron has to bring for the parts at rest, with no barrier or resonance calculated, and a negative one means that the step gives out energy. Single points in PySCF, in a triple-zeta basis with diffuse functions (quadruple zeta for CCSD(T)), on ωB97X-D3(BJ) structures, with a shared spin–orbit shift and, unless the value is vertical, zero-point energy. A member may never have been made. Each ion has the lowest form that any start reached. Other isomers weren't searched for, and may lie lower. The check that follows covers only the members that are marked as within it. On 16 measured thresholds of dissociative ionisation (of halomethanes, three hydrides and three carbonyls), ωB97M-V is off by a mean of 0.25 eV (2.1%), which passes the limit of 3% that was set beforehand, as do its trends."], "members": [{"member": "e⁻ + GaH → Ga⁺ + H + 2 e⁻", "ωB97M-V": 8.71, "PBE0-D3(BJ)": 8.72, "r²SCAN-D4": 8.9, "B2GP-PLYP-D3(BJ)": 8.66, "CCSD(T)": 8.78}, {"member": "e⁻ + GaHEt → GaEt⁺ + H + 2 e⁻", "ωB97M-V": 8.99, "PBE0-D3(BJ)": 8.92, "r²SCAN-D4": 9.07, "B2GP-PLYP-D3(BJ)": 8.93, "CCSD(T)": 9.09}, {"member": "e⁻ + GaHEt2 → GaEt2⁺ + H + 2 e⁻", "ωB97M-V": 9.16, "PBE0-D3(BJ)": 9.01, "r²SCAN-D4": 9.14, "B2GP-PLYP-D3(BJ)": 9.05, "CCSD(T)": 9.25}], "agreement": {"margin": 0.05, "all methods": {"on_each_member's_sign": {"agree": 3, "disagree": 0}, "on_each_pair's_order": {"agree": 3, "disagree": 0}}, "PBE0-D3(BJ) against ωB97M-V": {"on_each_member's_sign": {"agree": 3, "disagree": 0}, "on_each_pair's_order": {"agree": 3, "disagree": 0}, "mean_difference": -0.07, "mean_absolute_difference_as_percent_of_the_mean_size": 0.9, "mean_absolute_difference_in_changes_between_members_as_percent_of_their_mean_size": 35.6}, "r²SCAN-D4 against ωB97M-V": {"on_each_member's_sign": {"agree": 3, "disagree": 0}, "on_each_pair's_order": {"agree": 3, "disagree": 0}, "mean_difference": 0.0833, "mean_absolute_difference_as_percent_of_the_mean_size": 1.1, "mean_absolute_difference_in_changes_between_members_as_percent_of_their_mean_size": 46.7}, "B2GP-PLYP-D3(BJ) against ωB97M-V": {"on_each_member's_sign": {"agree": 3, "disagree": 0}, "on_each_pair's_order": {"agree": 3, "disagree": 0}, "mean_difference": -0.0733, "mean_absolute_difference_as_percent_of_the_mean_size": 0.8, "mean_absolute_difference_in_changes_between_members_as_percent_of_their_mean_size": 13.3}, "CCSD(T) against ωB97M-V": {"on_each_member's_sign": {"agree": 3, "disagree": 0}, "on_each_pair's_order": {"agree": 3, "disagree": 0}, "mean_difference": 0.0867, "mean_absolute_difference_as_percent_of_the_mean_size": 1.0, "mean_absolute_difference_in_changes_between_members_as_percent_of_their_mean_size": 6.7}}}, {"quantity": "the threshold at 0 K of dissociative attachment, with the electron on what remains, in eV", "methods_and_checks": ["A threshold is the least energy that an electron has to bring for the parts at rest, with no barrier or resonance calculated, and a negative one means that the step gives out energy. Single points in PySCF, in a triple-zeta basis with diffuse functions (quadruple zeta for CCSD(T)), on ωB97X-D3(BJ) structures, with a shared spin–orbit shift and, unless the value is vertical, zero-point energy. A member may never have been made. Each ion has the lowest form that any start reached. Other isomers weren't searched for, and may lie lower. Thresholds of attachment aren't checked against measurements."], "members": [{"member": "e⁻ + GaH → Ga⁻ + H", "note": "One determinant may give only part of the spin–orbit lowering of the free Ga⁻, so thresholds that produce it may be too high.", "ωB97M-V": 2.62, "PBE0-D3(BJ)": 2.35, "r²SCAN-D4": 2.32, "B2GP-PLYP-D3(BJ)": 2.54, "CCSD(T)": 2.55}, {"member": "e⁻ + GaHEt2 → GaEt2⁻ + H", "ωB97M-V": 2.35, "PBE0-D3(BJ)": 2.3, "r²SCAN-D4": 2.33, "B2GP-PLYP-D3(BJ)": 2.33, "CCSD(T)": 2.31}], "agreement": {"margin": 0.05, "all methods": {"on_each_member's_sign": {"agree": 2, "disagree": 0}, "on_each_pair's_order": {"agree": 0, "disagree": 0, "too_close_to_tell": 1}}, "PBE0-D3(BJ) against ωB97M-V": {"on_each_member's_sign": {"agree": 2, "disagree": 0}, "on_each_pair's_order": {"agree": 0, "disagree": 0, "too_close_to_tell": 1}, "mean_difference": -0.16, "mean_absolute_difference_as_percent_of_the_mean_size": 6.4, "mean_absolute_difference_in_changes_between_members_as_percent_of_their_mean_size": 81.5}, "r²SCAN-D4 against ωB97M-V": {"on_each_member's_sign": {"agree": 2, "disagree": 0}, "on_each_pair's_order": {"agree": 0, "disagree": 0, "too_close_to_tell": 1}, "mean_difference": -0.16, "mean_absolute_difference_as_percent_of_the_mean_size": 6.4, "mean_absolute_difference_in_changes_between_members_as_percent_of_their_mean_size": 103.7}, "B2GP-PLYP-D3(BJ) against ωB97M-V": {"on_each_member's_sign": {"agree": 2, "disagree": 0}, "on_each_pair's_order": {"agree": 1, "disagree": 0}, "mean_difference": -0.05, "mean_absolute_difference_as_percent_of_the_mean_size": 2.0, "mean_absolute_difference_in_changes_between_members_as_percent_of_their_mean_size": 22.2}, "CCSD(T) against ωB97M-V": {"on_each_member's_sign": {"agree": 2, "disagree": 0}, "on_each_pair's_order": {"agree": 1, "disagree": 0}, "mean_difference": -0.055, "mean_absolute_difference_as_percent_of_the_mean_size": 2.2, "mean_absolute_difference_in_changes_between_members_as_percent_of_their_mean_size": 11.1}}}]}